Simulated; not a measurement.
{"formula": "In7AlP8", "space_group": "F-43m", "property": "core-level binding energy in X-ray photoemission", "of": {"line": "Al 2p3/2"}, "method": {"name": "HSE06 without the valence electrons' spin–orbit coupling, with a core electron taken out of one atom in a supercell of 64 atoms, and the valence electrons relaxed (ΔSCF)", "program": "dft", "known_error": "In our tests without moments, this calculation in HSE06 missed 25 measured lines of B to Ti by 0.45 eV on average, mostly on the low side."}, "notes": ["The hole leaves the supercell charged. The DFT code adds 0.19 eV for its periodic images, with the electrons' permittivity of 9.2 that it gives in r²SCAN.", "Counted from the valence band's top, an energy tells as much of that top as of the atom's charge, and a spectrum that is counted from the Fermi level would lie higher.", "The energies are the calculation's own, with no measured line to set their scale. In the supercell, the DFT code's search for a lower state of the electrons was off. Satellites, vibrations and surfaces are left out.", "The remaining notes are on the crystal's structure and ground state.", "The gap in r²SCAN+rVV10 is typically 20 to 30% too narrow, by our tests."], "structure": {"cell": {"a": 11.663}, "sites": [["In", "4a", 0, 0, 0], ["In", "24g", 0.0006, 0.25, 0.25], ["Al", "4b", 0.5, 0.5, 0.5], ["P", "16e", 0.3806, 0.3806, 0.3806], ["P", "16e", 0.875, 0.875, 0.875]], "relaxed_in": "r²SCAN+rVV10", "starting_structure": "an ordered model of a disordered alloy, made by putting other elements into a structure from the Materials Project or the Crystallography Open Database and relaxing it with the learned potential PET-OMat"}, "values": {"binding_energy_from_the_valence_band_top_eV": 72.88, "counted_from": "the valence band's top"}, "ground_state": {"method": "r²SCAN+rVV10", "program": "dft", "energy_above_hull_meV_per_atom": 9, "magnetic_order": "none"}, "notes_on_the_results": {"notes": ["The same calculation in plain r²SCAN gives 74.62 eV. Part of that difference is the core's own, and alike in all of the element's crystals."]}, "run_times": {"this_property": ["HSE06 single point (16 atoms, 16 k-points): 17 s on 16 vCPUs (AMD EPYC).", "r²SCAN DFPT permittivity and Born charges with their ground state (16 atoms, 4×4×4 k-mesh, further k-points of its own for the field's response): 49 s on 16 vCPUs (AMD EPYC).", "pydefect, image-charge correction: 2 s on 4 vCPUs (AMD EPYC).", "HSE06 ΔSCF core-level binding energy from a ground state and a spin-polarised core-hole run (64 atoms, 4 k-points): 7.7 min on 32 vCPUs (AMD EPYC).", "r²SCAN+rVV10 single point (16 atoms, 16 k-points): 7 s on 4 vCPUs (AMD EPYC).", "r²SCAN single point (16 atoms, 16 k-points): 7 s on 4 vCPUs (AMD EPYC).", "r²SCAN ΔSCF core-level binding energy from a ground state and a spin-polarised core-hole run (64 atoms, 4 k-points): 38 s on 16 vCPUs (AMD EPYC).", "Together these used 4.6 vCPU-hours."]}}